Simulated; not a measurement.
{"guest": "Ir", "face": "C49-TiSi₂(021)", "about": "Ir in place of Si, from the face inwards. That bears on whether it gathers at the face of a growing film of TiSi2, or is buried in it. The face was cut from the crystal with a = 3.54, b = 13.59, c = 3.57 Å, with Si outermost. By rev-vdW-DF2's static energies this ending would take up more Si even at the film's Si-poor limit, so the real face would probably be partly covered.", "method": "Plane-wave PAW DFT in VASP 6.6.1, with its usual datasets at 450 eV. rev-vdW-DF2 made the structures, from the proposals of the learned potential PET-MAD. RPBE, BEEF-vdW and r²SCAN+rVV10 are single points on those, with all lengths scaled to each one's own lattice. The face is an ideal one, in a small cell with no other defect, and energies are electronic unless they say otherwise. The slab is Ti24Si48, 11.8 Å thick with its lowest 24 atoms held, in a cell of 0.81 nm² by 25.3 Å. Its k-mesh is 2×2 shifted for structures and 4×4 shifted for energies, which are extrapolated from a Gaussian smearing of 0.2 eV, and have a dipole correction. The slab's runs have no spin, and each state was tested for a magnet from one start in rev-vdW-DF2. Against rev-vdW-DF2's, lengths are +0.8% in RPBE, -0.1% in BEEF-vdW, -0.4% in r²SCAN+rVV10. The guest is counted from solid Ir, and the atom that it replaces from solid Si, which needn't be in equilibrium with this compound.", "search": "One Si atom was replaced in each of 4 of its planes, which belong to 2 unlike sublattices. Energies are compared within each. At each site, PET-MAD relaxed 32 starts up to 1.5 Å off the site, and DFT the lowest one or two that stayed within 2.4 Å of it and left the other atoms on theirs. Any structure in which whole planes of the film had slid was set aside, even if lower, since these values are for the unfaulted film. The guest may be lower between the atoms, on top of the face, or where a neighbour has filled the site, none of which is sought here, and nor is any barrier.", "known_errors": ["Our check against measurements, mostly quoted ones, had only lone atoms in pure metals, with no halogen and only two on a lattice site. It added the interstitials' zero-point energies. For the deepest H's energy against the enthalpy of solution in the bulk, in 14 cases (H), rev-vdW-DF2 was off by a mean 0.11 eV (24% of their mean size), and by 21% in the changes between them, which met our mark. The first figure is 42% in RPBE, 52% in BEEF-vdW and 23% in r²SCAN+rVV10. For the face's state against the deepest, beside the enthalpy of segregation, in 15 cases (C, S, Si and H), rev-vdW-DF2 was off by a mean 0.29 eV (23% of their mean size), and by 56% in the changes between them, which missed our mark. The first figure is 25% in RPBE, 25% in BEEF-vdW and 30% in r²SCAN+rVV10. Those on a lattice site were off by 0.70 eV (50%) and 0.75 eV (79%), against measurements that we had marked beforehand as weak.", "In random samples, the differences between a case's states and tops moved by a mean 0.01 eV (1% of their mean size) and at most 0.10 eV, in 174 cases, with two more k-points each way in rev-vdW-DF2. Lone atoms' formation energies then moved by a mean 0.01 eV (1% of their mean size) and at most 0.14 eV, in 171 cases. The Bader charges' grid wasn't tested.", "Our DFT code, a second code with its own datasets, differed on the energies between states and tops by a mean 0.02 eV (1% of their mean size) and at most 0.14 eV, in 122 cases, and in r²SCAN+rVV10 by a mean 0.02 eV (1% of their mean size) and at most 0.15 eV, in 122 cases. It didn't repeat the formation energies.", "On lattice sites, a larger slab moved those differences in rev-vdW-DF2 by a mean 0.11 eV (13% of their mean size) and at most 0.53 eV, in 18 cases, and the formation energies by a mean 0.09 eV (5% of their mean size) and at most 0.59 eV, in 20 cases.", "Between the atoms, a larger slab moved those differences in rev-vdW-DF2 by a mean 0.08 eV (4% of their mean size) and at most 0.37 eV, in 9 cases, and the formation energies by a mean 0.05 eV (4% of their mean size) and at most 0.20 eV, in 9 cases.", "With three times the starts, on the same potential, 1 of 119 states and 1 of 15 tops were new or over 0.05 eV lower."], "sites": [{"site_under_the_outermost_atoms_Å": 0.0, "sublattice": "A", "the_guest_lies": "in the site", "formation_energy_eV": {"rev-vdW-DF2": 0.85, "RPBE": 0.54, "BEEF-vdW": 0.59, "r²SCAN+rVV10": 0.76, "range": "0.31 eV, 45% of their mean size", "signs": "agree"}, "energy_over_that_at_5.4_Å_eV": {"rev-vdW-DF2": -0.13, "RPBE": -0.29, "BEEF-vdW": -0.34, "r²SCAN+rVV10": -0.13, "range": "0.21 eV, 94% of their mean size", "signs": "agree"}, "in_rev-vdW-DF2": {"move_off_the_site_Å": 0.79, "height_over_the_clean_face's_outermost_atoms_Å": 0.01, "nearest_neighbours_Å": {"Si": [2.41, 2.52], "Ti": [2.46, 2.46]}, "bader_charge_e": -1.19, "largest_move_of_a_film_atom_Å": 0.18, "it_and_its_neighbours_Å": "Ir 0.00 0.00 0.01; Si -0.83 0.57 -2.18; Ti -0.41 -2.01 -1.35; Ti 1.74 1.09 -1.35; Si 2.06 -1.42 -0.22"}}, {"site_under_the_outermost_atoms_Å": 0.3, "sublattice": "B", "the_guest_lies": "in the site", "formation_energy_eV": {"rev-vdW-DF2": 0.29, "RPBE": 0.0, "BEEF-vdW": 0.07, "r²SCAN+rVV10": 0.14, "range": "0.29 eV, 232% of their mean size", "signs": "too near zero to tell"}, "energy_over_that_at_5.1_Å_eV": {"rev-vdW-DF2": 0.08, "RPBE": -0.08, "BEEF-vdW": -0.12, "r²SCAN+rVV10": 0.0, "range": "0.20 eV, of values near zero", "signs": "differ"}, "in_rev-vdW-DF2": {"move_off_the_site_Å": 0.63, "height_over_the_clean_face's_outermost_atoms_Å": -0.54, "nearest_neighbours_Å": {"Si": [2.49, 2.5, 2.5, 2.65], "Ti": [2.55, 2.55]}, "bader_charge_e": -1.27, "largest_move_of_a_film_atom_Å": 0.32, "it_and_its_neighbours_Å": "Ir 0.00 0.00 -0.54; Si -0.62 0.43 -2.92; Si 2.02 0.73 -1.82; Si 0.03 -2.15 -1.82; Ti 0.00 2.43 -1.31; Ti -2.27 -0.86 -1.31; Si -2.12 1.47 0.05"}}, {"site_under_the_outermost_atoms_Å": 5.1, "sublattice": "B", "the_guest_lies": "in the site", "formation_energy_eV": {"rev-vdW-DF2": 0.21, "RPBE": 0.08, "BEEF-vdW": 0.19, "r²SCAN+rVV10": 0.14, "range": "0.13 eV, 84% of their mean size", "signs": "agree"}, "in_rev-vdW-DF2": {"move_off_the_site_Å": 0.36, "height_over_the_clean_face's_outermost_atoms_Å": -5.25, "nearest_neighbours_Å": {"Si": [2.49, 2.5, 2.51, 2.51, 2.71, 2.71], "Ti": [2.58, 2.59, 2.91, 2.92]}, "bader_charge_e": -1.42, "largest_move_of_a_film_atom_Å": 0.22, "it_and_its_neighbours_Å": "Ir 0.00 0.00 -5.25; Si 0.54 1.71 -3.52; Si -1.41 -1.11 -3.52; Si 1.93 0.79 -6.65; Si -0.06 -2.08 -6.65; Ti -0.49 0.34 -7.76; Ti -1.99 1.38 -4.32; Si -0.58 2.45 -6.25; Si -2.50 -0.33 -6.25; Ti 2.69 0.30 -4.18; Ti 0.67 -2.63 -4.18"}}, {"site_under_the_outermost_atoms_Å": 5.4, "sublattice": "A", "the_guest_lies": "in the site", "formation_energy_eV": {"rev-vdW-DF2": 0.97, "RPBE": 0.83, "BEEF-vdW": 0.93, "r²SCAN+rVV10": 0.89, "range": "0.14 eV, 15% of their mean size", "signs": "agree"}, "in_rev-vdW-DF2": {"move_off_the_site_Å": 0.36, "height_over_the_clean_face's_outermost_atoms_Å": -5.54, "nearest_neighbours_Å": {"Si": [2.44, 2.47, 2.82, 2.82, 2.82, 2.98], "Ti": [2.63, 2.63, 2.67, 2.67]}, "bader_charge_e": -1.47, "largest_move_of_a_film_atom_Å": 0.24, "it_and_its_neighbours_Å": "Ir 0.00 0.00 -5.54; Si 0.66 -0.45 -3.23; Si 1.93 -1.33 -6.31; Ti -1.97 -0.92 -4.07; Ti 0.16 2.17 -4.07; Ti -0.52 -1.87 -7.36; Ti 1.57 1.15 -7.36; Si -2.57 -0.34 -6.64; Si -0.59 2.52 -6.64; Si -2.29 1.58 -5.06; Si -0.95 0.66 -8.28"}}], "run_times": ["rev-vdW-DF2 single points on a crystal at several volumes in VASP, 3 runs (1 to 6 atoms): 359 to 1,139 s each on 16 vCPUs (AMD EPYC).", "RPBE single points on a crystal at several volumes in VASP, 3 runs (1 to 6 atoms): 23 to 303 s each on 16 vCPUs (AMD EPYC, Intel Xeon).", "BEEF-vdW single points on a crystal at several volumes in VASP, 3 runs (1 to 6 atoms): 226 to 1,017 s each on 16 vCPUs (AMD EPYC, Intel Xeon).", "r²SCAN+rVV10 single points on a crystal at several volumes in VASP, 3 runs (1 to 6 atoms): 80 to 1,072 s each on 16 vCPUs (AMD EPYC).", "a search with the learned potential PET-MAD, 5 runs (72 atoms): 45 to 84 s each on 16 vCPUs (AMD EPYC, Intel Xeon).", "rev-vdW-DF2 relaxation of a slab in VASP, with the learned potential PET-MAD choosing the steps, 7 runs (72 atoms): 470 to 910 s each on 16 vCPUs (AMD EPYC, Intel Xeon).", "rev-vdW-DF2 single point on a slab in VASP, with Bader's charges by critic2, 5 runs (72 atoms): 731 to 1,161 s each on 16 vCPUs (AMD EPYC, Intel Xeon).", "RPBE, BEEF-vdW and r²SCAN+rVV10 single points on a slab in VASP, 5 runs (72 atoms): 4,043 to 7,739 s each on 16 vCPUs (AMD EPYC, Intel Xeon).", "rev-vdW-DF2 test for spin in VASP, 5 runs (72 atoms): 819 to 1,191 s each on 16 vCPUs (AMD EPYC, Intel Xeon)."]}